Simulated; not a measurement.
{"formula": "Mg2Hg2SF6", "space_group": "Fd-3m", "property": "spin–orbit splittings at the band edges", "method": {"name": "r²SCAN with spin–orbit coupling", "program": "dft", "known_error": "In our tests on 11 semiconductors with no atom heavier than tellurium, r²SCAN's split-off energies were typically 5% under the measured ones (in Carrier and Wei, arXiv:cond-mat/0403409), while its gaps are usually too narrow, and its spin splittings have had only one test against measurement (Sakano et al., arXiv:1205.3005)."}, "notes": ["The bands, and so the gap, were made self-consistent with spin–orbit coupling, with no atom moved.", "The crystal has an inversion, which with time reversal keeps every level twofold, so no band's spins are split.", "The remaining notes are on the crystal's structure and ground state.", "The gap of a halide in r²SCAN is typically 25 to 35% too narrow, by our tests.", "With spin–orbit coupling a gap in r²SCAN is usually too narrow, so it needn't be nearer the real one than the gap without."], "structure": {"origin_choice": 2, "cell": {"a": 10.707}, "sites": [["Mg", "16c", 0, 0, 0], ["Hg", "16d", 0.5, 0.5, 0.5], ["S", "8b", 0.375, 0.375, 0.375], ["F", "48f", 0.3168, 0.125, 0.125]], "relaxed_in": "r²SCAN", "starting_structure": "a guess, made by putting other elements into another crystal's structure, and relaxing or resizing it with learned potentials"}, "values": {"r²SCAN_gap_without_the_coupling_eV": 3.22, "r²SCAN_gap_with_the_coupling_eV": 3.1, "valence_top_at": "L", "conduction_bottom_at": "Γ", "valence_spin_splitting_meV": 0, "valence_spin_splitting_coefficient_α_eV_Å": 0, "conduction_spin_splitting_meV": 0, "conduction_spin_splitting_coefficient_α_eV_Å": 0}, "ground_state": {"method": "r²SCAN", "program": "dft", "energy_above_hull_meV_per_atom": 0, "magnetic_order": "none"}, "notes_on_the_results": {"notes": ["Without the coupling, neither edge is a threefold level that lies clear of the other bands, so no split-off energy is given."]}, "run_times": {"this_property": ["r²SCAN+SOC single point with band energies (22 atoms, 3×3×3 k-mesh, with a search for the band edges over many further k-points): 16 s on 16 vCPUs (Intel Xeon)."]}}